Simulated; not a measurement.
{"formula": "SrGa3(BO3)4", "space_group": "R32", "property": "band gap", "method": {"name": "HSE06, without phonons or spin–orbit coupling", "program": "dft", "known_error": "We have no test on such magnets, and in our tests on 44 magnetic insulators of 3d metals HSE06 missed the measured gap by 0.7 eV on average."}, "notes": ["The least direct gap is taken within one spin.", "HSE06's band edges were sought on its k-mesh, at points where the ground state's bands lie at or near their edges, and where its own levels pointed to a narrower gap. So a place that symmetry doesn't fix is usually taken from those bands, and is only rough.", "Coordinates of k are in the reciprocal axes of the conventional cell.", "The remaining notes are on the crystal's structure and ground state.", "Without a U, r²SCAN can turn an insulating oxide or halide with moments into a metal.", "r²SCAN can give a metal moments that are too large, or that the real one lacks, and can choose the wrong order."], "caution": "The crystal's structure or ground state is in some doubt; see the notes after the results.", "values": {"band_gap_eV": 0.16, "gap_type": "indirect", "valence_top_at": "near k = (0, 1, 0.36)", "conduction_bottom_at": "zone-boundary point k = (0.5, 0, 0.5)", "least_direct_gap_eV": 0.31, "least_direct_gap_at": "near k = (0, 1, 0.36)", "sizes_of_the_largest_moments_within_atomic_spheres_μB": {"O": 0.11}}, "structure": {"cell": {"a": 9.497, "c": 7.665}, "sites": [["Sr", "3a", 0, 0, 0], ["Ga", "9d", 0.5547, 0, 0], ["B", "3b", 0, 0, 0.5], ["B", "9e", 0.442, 0, 0.5], ["O", "9e", 0.5889, 0, 0.5], ["O", "9e", 0.855, 0, 0.5], ["O", "18f", 0.0302, 0.2204, 0.1944]], "relaxed_in": "r²SCAN", "starting_structure": "a calculated one from the Alexandria database"}, "ground_state": {"method": "r²SCAN", "program": "dft", "energy_above_hull_meV_per_atom": 84, "band_gap_eV": 0.0, "magnetic_order": "ferromagnetic", "kind_of_order_is_decided_in_this_method": false}, "notes_on_the_results": {"notes": ["Both edges belong to the minority spin.", "The remaining notes are on the crystal's structure and ground state.", "The magnetic order is undecided, since a rougher run with opposed spins, which are slight within the atomic spheres, ended near or below parallel spins and wasn't followed up.", "The ground state's Fermi level lies about 0.2 eV below a gap of about 5.2 eV, with 1 hole between them for every 20 atoms. A functional without exact exchange, or a high symmetry, can spread out a carrier that the real crystal traps."]}, "run_times": {"this_property": ["HSE06 single point with band energies, 3 runs (20 atoms, 100 k-points, spin-polarised): from 1.7 min (bands at 8 k-points) to 2.1 min (bands at 5 k-points) on 16 vCPUs (AMD EPYC), summing to 5.8 min."]}}